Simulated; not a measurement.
{"formula": "YAsS", "space_group": "I4/mmm", "property": "electric field gradients and quadrupole couplings", "method": {"name": "r²SCAN", "program": "dft", "known_error": "In our tests on 74 crystals, 83 quadrupole couplings of various elements lay typically 10% from the measured ones, and within 25% four times in five, though small ones can be far off."}, "notes": ["The gradients are for atoms at rest. Vzz is the tensor's principal value of largest size. A coupling is the size of eQVzz/h, for the isotope's tabulated quadrupole moment Q (Stone, IAEA, INDC(NDS)-0833, 2021)."], "caution": "Some of these results are doubtful; see the notes after them.", "values": {"sites": {"Y": {"Vzz_1e21_V_per_m2": 2.15, "asymmetry": 0.0}, "As": {"Vzz_1e21_V_per_m2": -31.4, "asymmetry": 0.11, "Vzz_axis": "along c", "isotope": "75As", "quadrupole_coupling_size_MHz": 236, "highest_NQR_line_MHz": 118}, "S": {"Vzz_1e21_V_per_m2": -2.54, "asymmetry": 0.0, "isotope": "33S", "quadrupole_coupling_size_MHz": 4.26, "highest_NQR_line_MHz": 2.13}}}, "structure": {"cell": {"a": 3.82, "c": 17.083}, "sites": [["Y", "4e", 0, 0, 0.1461], ["As", "4c", 0, 0.5, 0], ["S", "4e", 0, 0, 0.3127]], "relaxed_in": "r²SCAN", "starting_structure": "a calculated one from the Alexandria database"}, "ground_state": {"method": "r²SCAN", "program": "dft", "energy_above_hull_meV_per_atom": 33, "magnetic_order": "none"}, "notes_on_the_results": {"notes": ["By Löwdin's projections, As's p orbital along the axis of Vzz holds 1.47 electrons, and the two across it 1.00 each on average. These counts move charge from anions to cations, so they compare only between sites with like neighbours, and to about 0.03 electron. In our tests such counts followed large changes of a gradient, but not always those of about 10%.", "At Y and S, a coarser mesh of k-points may change the gradient by up to a quarter, or by 0.04 × 10²¹ V/m² where it is small.", "The remaining notes are on the crystal's structure and ground state.", "The crystal lies 33 meV per atom above another structure of this formula, one built by analogy with a form of GdAsS, in space group Pnma."]}, "run_times": {"this_property": ["r²SCAN single point with electric field gradients (6 atoms, 3,087 k-points): 6 s on 16 vCPUs (AMD EPYC).", "r²SCAN single point with electric field gradients (6 atoms, 1,600 k-points): 10 s on 4 vCPUs (AMD EPYC).", "r²SCAN single point (6 atoms, 800 k-points): 9 s on 4 vCPUs (AMD EPYC).", "Together these used 2.9 vCPU-minutes."]}}